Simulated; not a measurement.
{"formula": "Ba(OH)Br·2H2O", "space_group": "P4/nmm", "property": "spin–orbit splittings at the band edges", "method": {"name": "r²SCAN with spin–orbit coupling", "program": "dft", "known_error": "In our tests on 11 semiconductors with no atom heavier than tellurium, r²SCAN's split-off energies were typically 5% under the measured ones (in Carrier and Wei, arXiv:cond-mat/0403409), while its gaps are usually too narrow, and its spin splittings have had only one test against measurement (Sakano et al., arXiv:1205.3005)."}, "notes": ["The bands, and so the gap, were made self-consistent with spin–orbit coupling, with no atom moved.", "The crystal has an inversion, which with time reversal keeps every level twofold, so no band's spins are split.", "The remaining notes are on the crystal's structure and ground state.", "The gap in r²SCAN+rVV10 is typically 20 to 30% too narrow, by our tests."], "structure": {"origin_choice": 2, "cell": {"a": 4.551, "c": 11.561}, "sites": [["Ba", "2c", 0.25, 0.25, 0.1933], ["O", "2c", 0.25, 0.25, 0.5614], ["O", "4f", 0.75, 0.25, 0.331], ["H", "2c", 0.25, 0.25, 0.4783], ["H", "8i", 0.25, 0.5707, 0.6178], ["Br", "2c", 0.25, 0.25, 0.9015]], "relaxed_in": "r²SCAN+rVV10", "starting_structure": "a measured one, of the deuterated compound, from the Crystallography Open Database"}, "values": {"r²SCAN_gap_without_the_coupling_eV": 5.49, "r²SCAN_gap_with_the_coupling_eV": 5.43, "valence_top_at": "Γ", "conduction_bottom_at": "Γ", "valence_spin_splitting_meV": 0, "valence_spin_splitting_coefficient_α_eV_Å": 0, "conduction_spin_splitting_meV": 0, "conduction_spin_splitting_coefficient_α_eV_Å": 0}, "ground_state": {"method": "r²SCAN+rVV10", "program": "dft", "energy_above_hull_meV_per_atom": 0, "magnetic_order": "none"}, "notes_on_the_results": {"notes": ["Without the coupling, neither edge is a threefold level that lies clear of the other bands, so no split-off energy is given."]}, "run_times": {"this_property": ["r²SCAN single point, 2 runs (20 atoms): 8 s (36 k-points) and 11 s (192 k-points) on 4 vCPUs (AMD EPYC).", "r²SCAN single point with band energies, 2 runs (20 atoms, 36 k-points): 9 s (bands at 16 k-points) and 11 s (bands at 40 k-points) on 4 vCPUs (AMD EPYC).", "r²SCAN+SOC single point with band energies (20 atoms, 36 k-points, with a search for the band edges over many further k-points): 9 s on 16 vCPUs (AMD EPYC).", "Together these used 5.0 vCPU-minutes."]}}